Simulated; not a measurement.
{"series": "A free film of polar orthorhombic (Pca2₁) ZrO2 with (111) faces, at its crystal's own lattice, with 4 × (H2O taken up) on each face of the cell", "what_changes": "the thickness", "about": "These values are gathered from the members' own records, and the series may have further members that aren't given here. A pair of members is compared in the methods that have both. The methods disagree on it if two put it in opposite orders, each by more than any stated margin, and it's otherwise too close to tell if one is within that margin. Signs are counted likewise. A percentage is null where the mean size is within the margin. Agreement between methods doesn't show that they're right.", "quantities": [{"quantity": "the film's energy over the compound's usual crystal, against free H2O at 0 K, in meV per cation", "methods_and_checks": ["Single points, in VASP unless another code is named, on r²SCAN+rVV10 structures that the learned potential PET-MAD searched, at 0 K with static nuclei. One-shot HSE06 is HSE06's energy and levels on r²SCAN+rVV10's orbitals, without self-consistency. r²SCAN+rVV10's adsorption energies of water, with no vibrations, against 10 heats measured on oxides' powders: 39% off on average (our mark is 25%), and 10 are too large in size; the changes between them are 59% off (mark 50%), and 26 of 33 go the right way. This missed our marks. r²SCAN+rVV10's adsorption energies of water and ammonia, with no vibrations, against 6 from thermal desorption off single faces of TiO2 and MgO: 24% off on average (our mark is 25%), and 5 are too large in size; the changes between them are 40% off (mark 50%), and 6 of 6 go the right way. This met our marks. r²SCAN+rVV10's surface energies with water, against 7 measured on powders: 62% off on average (our mark is 25%), and 0 are too large in size; the changes between them are 92% off (mark 50%), and 13 of 17 go the right way. This missed our marks. A search with twice the effort, from another seed, found a lower form, by over 0.02 J/m², in 3 of 34 films with an ending or moved ions that keep their phase. The largest gain was 0.09 J/m², or 8% of their mean surface energy. The records give the forms so found, but a film with no such start may have missed as much."], "members": [{"member": "2 layers", "note": "Its faces have over 11 μC/cm² of uncancelled charge. Its polar shift is only rough, and can be off by up to 40% of the crystal's. It's taken from its middle cations' bonded anions alone, as the film is too thin or too rearranged for their whole cages. Some of its molecules are on no cation, and its levels depend on how those are turned, so they aren't compared.", "r²SCAN+rVV10": -163.3, "r²SCAN": -167.8, "PBEsol": -203.3, "LDA": -437.7, "one-shot HSE06": -70.5, "HSE06": -74.7}, {"member": "3 layers", "note": "Its faces have over 11 μC/cm² of uncancelled charge. Some of its molecules are on no cation, and its levels depend on how those are turned, so they aren't compared.", "r²SCAN+rVV10": -85.0, "r²SCAN": -85.6, "PBEsol": -112.8, "LDA": -273.6, "one-shot HSE06": -15.8, "HSE06": -18.6}, {"member": "5 layers", "note": "Its faces have over 11 μC/cm² of uncancelled charge. Some of its molecules are on no cation, and its levels depend on how those are turned, so they aren't compared.", "r²SCAN+rVV10": -18.0, "r²SCAN": -14.5, "PBEsol": -29.2, "LDA": -129.2, "one-shot HSE06": 31.3}, {"member": "8 layers", "note": "Its faces have over 11 μC/cm² of uncancelled charge. Some of its molecules are on no cation, and its levels depend on how those are turned, so they aren't compared.", "r²SCAN+rVV10": 18.7, "r²SCAN": 25.8, "PBEsol": 17.8, "LDA": -50.3, "one-shot HSE06": 57.3}], "agreement": {"margin": 3.0, "all methods": {"on_each_member's_sign": {"agree": 2, "disagree": 2}, "on_each_pair's_order": {"agree": 6, "disagree": 0}}, "r²SCAN against r²SCAN+rVV10": {"on_each_member's_sign": {"agree": 4, "disagree": 0}, "on_each_pair's_order": {"agree": 6, "disagree": 0}, "mean_difference": 1.38, "mean_absolute_difference_as_percent_of_the_mean_size": 5.5, "mean_absolute_difference_in_changes_between_members_as_percent_of_their_mean_size": 6.3}, "PBEsol against r²SCAN+rVV10": {"on_each_member's_sign": {"agree": 4, "disagree": 0}, "on_each_pair's_order": {"agree": 6, "disagree": 0}, "mean_difference": -20.0, "mean_absolute_difference_as_percent_of_the_mean_size": 28.0, "mean_absolute_difference_in_changes_between_members_as_percent_of_their_mean_size": 21.8}, "LDA against r²SCAN+rVV10": {"on_each_member's_sign": {"agree": 3, "disagree": 1}, "on_each_pair's_order": {"agree": 6, "disagree": 0}, "mean_difference": -161.0, "mean_absolute_difference_as_percent_of_the_mean_size": 225.7, "mean_absolute_difference_in_changes_between_members_as_percent_of_their_mean_size": 113.1}, "one-shot HSE06 against r²SCAN+rVV10": {"on_each_member's_sign": {"agree": 3, "disagree": 1}, "on_each_pair's_order": {"agree": 6, "disagree": 0}, "mean_difference": 62.5, "mean_absolute_difference_as_percent_of_the_mean_size": 87.7, "mean_absolute_difference_in_changes_between_members_as_percent_of_their_mean_size": 29.8}, "HSE06 against r²SCAN+rVV10": {"on_each_member's_sign": {"agree": 2, "disagree": 0}, "on_each_pair's_order": {"agree": 1, "disagree": 0}, "mean_difference": 77.5, "mean_absolute_difference_as_percent_of_the_mean_size": 62.4, "mean_absolute_difference_in_changes_between_members_as_percent_of_their_mean_size": 28.4}}}, {"quantity": "the energy of the change from the bare film, against free H2O at 0 K, in eV for each (H2O taken up)", "methods_and_checks": ["Single points, in VASP unless another code is named, on r²SCAN+rVV10 structures that the learned potential PET-MAD searched, at 0 K with static nuclei. One-shot HSE06 is HSE06's energy and levels on r²SCAN+rVV10's orbitals, without self-consistency. r²SCAN+rVV10's adsorption energies of water, with no vibrations, against 10 heats measured on oxides' powders: 39% off on average (our mark is 25%), and 10 are too large in size; the changes between them are 59% off (mark 50%), and 26 of 33 go the right way. This missed our marks. r²SCAN+rVV10's adsorption energies of water and ammonia, with no vibrations, against 6 from thermal desorption off single faces of TiO2 and MgO: 24% off on average (our mark is 25%), and 5 are too large in size; the changes between them are 40% off (mark 50%), and 6 of 6 go the right way. This met our marks. r²SCAN+rVV10's surface energies with water, against 7 measured on powders: 62% off on average (our mark is 25%), and 0 are too large in size; the changes between them are 92% off (mark 50%), and 13 of 17 go the right way. This missed our marks. A search with twice the effort, from another seed, found a lower form, by over 0.02 J/m², in 3 of 34 films with an ending or moved ions that keep their phase. The largest gain was 0.09 J/m², or 8% of their mean surface energy. The records give the forms so found, but a film with no such start may have missed as much."], "members": [{"member": "2 layers", "note": "Its faces have over 11 μC/cm² of uncancelled charge. Its polar shift is only rough, and can be off by up to 40% of the crystal's. It's taken from its middle cations' bonded anions alone, as the film is too thin or too rearranged for their whole cages. Some of its molecules are on no cation, and its levels depend on how those are turned, so they aren't compared.", "r²SCAN+rVV10": -1.235, "r²SCAN": -1.096, "PBEsol": -1.091, "LDA": -1.484, "one-shot HSE06": -0.941, "HSE06": -0.945}, {"member": "3 layers", "note": "Its faces have over 11 μC/cm² of uncancelled charge. Some of its molecules are on no cation, and its levels depend on how those are turned, so they aren't compared.", "r²SCAN+rVV10": -1.266, "r²SCAN": -1.126, "PBEsol": -1.128, "LDA": -1.514, "one-shot HSE06": -0.969, "HSE06": -0.973}, {"member": "5 layers", "note": "Its faces have over 11 μC/cm² of uncancelled charge. Some of its molecules are on no cation, and its levels depend on how those are turned, so they aren't compared.", "r²SCAN+rVV10": -1.266, "r²SCAN": -1.124, "PBEsol": -1.126, "LDA": -1.519, "one-shot HSE06": -0.967}, {"member": "8 layers", "note": "Its faces have over 11 μC/cm² of uncancelled charge. Some of its molecules are on no cation, and its levels depend on how those are turned, so they aren't compared.", "r²SCAN+rVV10": -1.264, "r²SCAN": -1.119, "PBEsol": -1.122, "LDA": -1.523, "one-shot HSE06": -0.963}], "agreement": {"margin": 0.03, "all methods": {"on_each_member's_sign": {"agree": 4, "disagree": 0}, "on_each_pair's_order": {"agree": 0, "disagree": 0, "too_close_to_tell": 6}}, "r²SCAN against r²SCAN+rVV10": {"on_each_member's_sign": {"agree": 4, "disagree": 0}, "on_each_pair's_order": {"agree": 0, "disagree": 0, "too_close_to_tell": 6}, "mean_difference": 0.142, "mean_absolute_difference_as_percent_of_the_mean_size": 11.3, "mean_absolute_difference_in_changes_between_members_as_percent_of_their_mean_size": null}, "PBEsol against r²SCAN+rVV10": {"on_each_member's_sign": {"agree": 4, "disagree": 0}, "on_each_pair's_order": {"agree": 2, "disagree": 0, "too_close_to_tell": 4}, "mean_difference": 0.141, "mean_absolute_difference_as_percent_of_the_mean_size": 11.2, "mean_absolute_difference_in_changes_between_members_as_percent_of_their_mean_size": null}, "LDA against r²SCAN+rVV10": {"on_each_member's_sign": {"agree": 4, "disagree": 0}, "on_each_pair's_order": {"agree": 1, "disagree": 0, "too_close_to_tell": 5}, "mean_difference": -0.252, "mean_absolute_difference_as_percent_of_the_mean_size": 20.1, "mean_absolute_difference_in_changes_between_members_as_percent_of_their_mean_size": null}, "one-shot HSE06 against r²SCAN+rVV10": {"on_each_member's_sign": {"agree": 4, "disagree": 0}, "on_each_pair's_order": {"agree": 0, "disagree": 0, "too_close_to_tell": 6}, "mean_difference": 0.298, "mean_absolute_difference_as_percent_of_the_mean_size": 23.7, "mean_absolute_difference_in_changes_between_members_as_percent_of_their_mean_size": null}, "HSE06 against r²SCAN+rVV10": {"on_each_member's_sign": {"agree": 2, "disagree": 0}, "on_each_pair's_order": {"agree": 0, "disagree": 0, "too_close_to_tell": 1}, "mean_difference": 0.292, "mean_absolute_difference_as_percent_of_the_mean_size": 23.3, "mean_absolute_difference_in_changes_between_members_as_percent_of_their_mean_size": 9.7}}}, {"quantity": "the polar shift in the film's middle, as a percentage of the crystal's", "methods_and_checks": ["Single points, in VASP unless another code is named, on r²SCAN+rVV10 structures that the learned potential PET-MAD searched, at 0 K with static nuclei. One-shot HSE06 is HSE06's energy and levels on r²SCAN+rVV10's orbitals, without self-consistency. It hasn't been checked against measurements. A search with twice the effort, from another seed, found a lower form, by over 0.02 J/m², in 3 of 34 films with an ending or moved ions that keep their phase. The largest gain was 0.09 J/m², or 8% of their mean surface energy. The records give the forms so found, but a film with no such start may have missed as much. With hydrogen on the faces, the levels depend on which of several nearly tied arrangements is lowest. In 33 of our first 94 watered films with several forms, those within 0.1 eV of each other differed by over 0.5 eV in the vacuum's step, and by up to 1.9 eV, or 30% of an ionisation energy."], "members": [{"member": "2 layers", "note": "Its faces have over 11 μC/cm² of uncancelled charge. Its polar shift is only rough, and can be off by up to 40% of the crystal's. It's taken from its middle cations' bonded anions alone, as the film is too thin or too rearranged for their whole cages. Some of its molecules are on no cation, and its levels depend on how those are turned, so they aren't compared."}, {"member": "3 layers", "note": "Its faces have over 11 μC/cm² of uncancelled charge. Some of its molecules are on no cation, and its levels depend on how those are turned, so they aren't compared.", "r²SCAN+rVV10": 66.0}, {"member": "5 layers", "note": "Its faces have over 11 μC/cm² of uncancelled charge. Some of its molecules are on no cation, and its levels depend on how those are turned, so they aren't compared."}, {"member": "8 layers", "note": "Its faces have over 11 μC/cm² of uncancelled charge. Some of its molecules are on no cation, and its levels depend on how those are turned, so they aren't compared.", "r²SCAN+rVV10": 71.0}]}]}